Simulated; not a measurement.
{"formula": "LaIr2SnSb", "space_group": "P4/nmm", "property": "electric field gradients and quadrupole couplings", "method": {"name": "r²SCAN", "program": "dft", "known_error": "These runs use's own PAW data, which differ from the ground state's."}, "notes": ["The gradients are for atoms at rest. Vzz is the tensor's principal value of largest size. A coupling is the size of eQVzz/h, for the isotope's tabulated quadrupole moment Q (Stone, IAEA, INDC(NDS)-0833, 2021). A site's number counts its element's sites in the structure's order.", "Spin–orbit coupling is left out, which can move the gradients at and beside Ir, Sn and Sb. In our tests it moved some heavy elements' by next to nothing, and Bi's in Bi₂Se₃ by over half."], "caution": "Some of these results are doubtful; see the notes after them.", "values": {"sites": {"La": {"Vzz_1e21_V_per_m2": 3.14, "asymmetry": 0.0, "isotope": "139La", "quadrupole_coupling_size_MHz": 15.6, "highest_NQR_line_MHz": 3.35}, "Ir1": {"Vzz_1e21_V_per_m2": -6.5, "asymmetry": 0.0, "Vzz_axis": "along c", "isotope": "191Ir", "quadrupole_coupling_size_MHz": 128, "highest_NQR_line_MHz": 64.1}, "Ir2": {"Vzz_1e21_V_per_m2": -5.63, "asymmetry": 0.0, "Vzz_axis": "along c (towards a neighbouring Sn)", "isotope": "191Ir", "quadrupole_coupling_size_MHz": 111, "highest_NQR_line_MHz": 55.5}, "Sn": {"Vzz_1e21_V_per_m2": -7.0, "asymmetry": 0.0}, "Sb": {"Vzz_1e21_V_per_m2": -11.8, "asymmetry": 0.0, "isotope": "121Sb", "quadrupole_coupling_size_MHz": 155, "highest_NQR_line_MHz": 46.5}}}, "structure": {"origin_choice": 2, "cell": {"a": 4.573, "c": 10.514}, "sites": [["La", "2c", 0.25, 0.25, 0.2498], ["Ir", "2a", 0.75, 0.25, 0], ["Ir", "2c", 0.25, 0.25, 0.6199], ["Sn", "2c", 0.25, 0.25, 0.8689], ["Sb", "2b", 0.75, 0.25, 0.5]], "relaxed_in": "r²SCAN", "starting_structure": "a calculated one from the Open Quantum Materials Database"}, "ground_state": {"method": "r²SCAN", "program": "dft", "energy_above_hull_meV_per_atom": 27, "magnetic_order": "none"}, "notes_on_the_results": {"notes": ["By Löwdin's projections in the DFT code, Ir1's d orbitals hold 8.17 electrons, and dxy + dx²−y² − (dxz + dyz)/2 − dz² is −0.20, with z along the axis of Vzz; Ir2's d orbitals hold 8.24 electrons, and dxy + dx²−y² − (dxz + dyz)/2 − dz² is −0.15, with z along the axis of Vzz. These counts move charge from anions to cations, so they compare only between sites with like neighbours, and to about 0.03 electron. A positive imbalance makes Vzz more positive, but uneven p orbitals, which aren't counted, often outweigh it.", "The gradient at Ir1 and Ir2 is less sure than the known error says.", "At La, Sn and Sb, a coarser mesh of k-points may change the gradient by up to a quarter, or by 0.04 × 10²¹ V/m² where it is small.", "The remaining notes are on the crystal's structure and ground state.", "The crystal lies 27 meV per atom above another structure of this formula, one built by analogy with a form of LaRh₂SnSb, in space group P4/nmm too but with its atoms arranged differently."]}, "run_times": {"this_property": ["r²SCAN single point with electric field gradients (10 atoms, 1,800 k-points): 1.8 min on 4 vCPUs (Intel Xeon).", "r²SCAN single point with electric field gradients on a coarser k-mesh as a check (10 atoms, 800 k-points): 84 s on 4 vCPUs (Intel Xeon).", "r²SCAN single point (10 atoms, 384 k-points): 36 s on 4 vCPUs (AMD EPYC).", "Together these used 15 vCPU-minutes."]}}